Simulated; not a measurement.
{"formula": "BiIrTe", "space_group": "P2_13", "property": "refractive index and optical absorption", "method": {"name": "r²SCAN by independent particles, moved to HSE06's gap, without excitons, local fields, phonons or spin–orbit coupling", "program": "dft", "known_error": "In our tests on 54 crystals with direct gaps over 1.2 eV, it missed the refractive index measured below the gap by 3% on average, while Abbe numbers were about a quarter too high, and absorption near the edge was often only half the measured."}, "notes": ["If p, d or f levels of Bi, Ir and Te form a band edge, spin–orbit coupling mixes them, which can brighten a weak or forbidden transition, though not one that parity forbids.", "The onsets share the error of HSE06's gap. In our tests on nine compounds of Pd, Pt or Ir without moments, none an oxide, fluoride or chloride, HSE06 missed the measured gap by 0.3 eV on average, either way.", "Coordinates of k are in the reciprocal axes of the conventional cell.", "The remaining notes are on the crystal's structure and ground state.", "With spin–orbit coupling a gap in r²SCAN is usually too narrow, so it needn't be nearer the real one than the gap without."], "caution": "Some of these results are doubtful; see the notes after them.", "values": {"refractive_index_at_long_wavelengths": 4.61, "electronic_permittivity": 21.3, "refractive_index_at_589_nm": 5.69, "abbe_number": null, "onset_of_direct_absorption_at_1_per_μm_eV": 1.24, "onset_above_band_gap_eV": 0.26, "onset_of_direct_absorption_at_10_per_μm_eV": 1.38, "direct_absorption_at_589_nm_per_μm": 47, "efficiency_of_an_ideal_solar_cell_0.5_μm_thick_by_direct_absorption_percent": 23.8}, "structure": {"cell": {"a": 6.568}, "sites": [["Bi", "4a", 0.3688, 0.3688, 0.3688], ["Ir", "4a", 0.0067, 0.0067, 0.0067], ["Te", "4a", 0.6254, 0.6254, 0.6254]], "relaxed_in": "r²SCAN", "starting_structure": "a calculated one from the Alexandria database"}, "ground_state": {"method": "r²SCAN", "program": "dft", "energy_above_hull_meV_per_atom": 0, "magnetic_order": "none"}, "notes_on_the_results": {"notes": ["Every transition is moved up by 0.24 eV, which makes the least direct gap 1.24 eV, as in HSE06. The band gap in HSE06 is 0.98 eV, and without phonons nothing is absorbed between the two.", "The transition across r²SCAN's least direct gap, at a point near k = (0.23, 0.09, 0), is weak: its Kane energy 2|p|²/m is 0.39 eV, as a mean over polarisations. The first transition at that point whose mean Kane energy is 1 eV or more lies 0.90 eV higher.", "Up to 8 eV, the mean ε₂, smoothed, has peaks of 29 at 2.4 eV and 19 at 4.3 eV.", "Light of 589 nm lies above the direct gap, so the index there is the real part of a complex one, which we haven't tested and which can change fast with the wavelength. The index doesn't rise from 656 nm to 486, where it is 5.93 and 4.57, so it has no Abbe number.", "Sunlight (AM1.5G) offers 49.2 mA/cm² above the band gap of 0.98 eV, of which a film 500 nm thick on a mirror, with no reflection at its front, absorbs 37.6 by direct transitions. With only the radiative loss of a perfect absorber with that gap, a film's efficiency would be 23.8%.", "Spin–orbit coupling, which is left out, narrows the least direct gap by 0.12 eV, and may move the onsets by as much.", "The remaining notes are on the crystal's structure and ground state.", "Without spin–orbit coupling, a narrow gap in r²SCAN of a compound of Sb, Te, Hg or Tl can be too wide as well as too narrow."]}, "run_times": {"this_property": ["HSE06 single point with band energies (12 atoms, 54 k-points, bands at 5 k-points): 62 s on 16 vCPUs (AMD EPYC).", "HSE06 single point (12 atoms, 54 k-points): 39 s on 16 vCPUs (AMD EPYC).", "r²SCAN single point with independent-particle optics, 2 runs (12 atoms, 108 k-points): 23 s (1 k-point for the optics, 38 empty bands) and 6.8 min (73 empty bands) on 4 vCPUs (AMD EPYC).", "Together these used 56 vCPU-minutes."]}}